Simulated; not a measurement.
{"property": "capture of carriers at a defect's level", "host": "4H-SiC", "formula": "SiC", "space_group": "P6_3mc", "defect": "vanadium (V, which isn't a vacancy) on a site of Si next to a vacancy of Si", "symbol": "V_Si–v_Si", "level": "(+1/0)", "lies_on": "the hexagonal site of Si and the quasi-cubic site of Si", "series": ["Capture at the levels of V_Si–v_Si in 4H-SiC", "Capture at the (+1/0) level of V_Si in 4H-SiC, alone and with a neighbouring defect", "Capture at the (+1/0) level of v_Si in 4H-SiC, alone and with a neighbouring defect"], "method": "Every value is calculated by DFT, and not measured, in our plane-wave PAW DFT code. Each is under its method's name: the screened hybrid HSE06; DD-r²SCAN, which is r²SCAN with a share of 1/ε∞ = 0.151 of unscreened exact exchange; the middle-range hybrid HISS; or plain r²SCAN, whose gap is too narrow. The cell has 160 sites, on r²SCAN's lattice, with a shifted 2×2×2 k-mesh and smooth cutoffs centred on 390 eV (HSE06, DD-r²SCAN, HISS and r²SCAN). Each charge's start came from a search of many sites, shapes and spins in r²SCAN and HSE06, on an earlier build. HSE06 relaxed those starts. To find two states that a downhill path joins, one charge's structure is then given the other charge and relaxed. Each method relaxed both states at those spins, and followed each along the line through the minima, with closed shells kept unpolarised. Lower electronic states were searched for at both minima's structures, and not at the other points. The points take a looser SCF tolerance than the default, which moved a test's energy by under 0.2 meV. Where the carrier leaves its orbital on the defect, the difference of the two curves is extended as a straight line. Levels have Kumagai and Oba's correction (Phys. Rev. B 89, 195205), and count from that method's own band edges. The ions beyond the cell are added, as a second vibration that a point charge displaces, to the relaxation energies, Huang–Rhys factors, light, barriers and cross-sections. Cross-sections follow Alkauskas, Yan and Van de Walle (Phys. Rev. B 90, 075202), on each method's anharmonic curves. All take HSE06's electron–phonon coupling with the bands within 26 meV of the edge, uncorrected for the cell's charge, and a point charge's Sommerfeld factor at HSE06's harmonic mean mass. That analysis is by our own code. There is no spin–orbit coupling, dispersion term, vibrational entropy or narrowing of the gap by vibrations.", "lab_check": {"result": "This kind missed most of the marks that were set before it was compared with measurements. Only its levels passed. The figures are HSE06's, mostly for Si, Ge and GaN, and no gate oxide or silicon nitride was checked.", "levels": "Passed in HSE06 and DD-r²SCAN, and missed in the other two. 55 of 57 were found, and missed by 0.13 eV on average (10% of the gap), and by up to 0.67. DD-r²SCAN's missed by 0.13, HISS's by 0.18 and r²SCAN's by 0.28. Differences within a host missed by 0.14 eV, which is 90% of their mean size, though those over 0.2 eV had the right sign in 93% of pairs. The only three in oxides (Ga₂O₃ and ZnO) were all about 0.4 eV too shallow (34 to 71% of their depth). HSE06's gaps of GaN and AlN are 8% too narrow, and the other hybrids' 5 to 16% too wide. Oxides' gaps may be further off.", "relaxation_energies": "Missed. 20 were too large by 0.17 eV on average (53% of the measured mean), as an offset and not a factor, and the other hybrids' were larger still. In GaN about 0.07 eV of that comes from how the measured ones are defined. Changes within a host were good to 28%, and those over 0.1 eV had the right sign in 96% of pairs. Ten phonon energies were 37% too low, largely as they leave out the ions beyond the cell.", "light": "Missed. All 16 energies were too low, by 0.45 eV on average (17%; DD-r²SCAN's missed by 12% and HISS's by 11%) and by up to 1.3 in ZnO, though changes over 0.2 eV within a host all had the right sign. Ten widths in GaN were within 11% on average, but their order was unreliable.", "cross_sections": "Missed badly. 30 of 44 got a value. The 16 that release under three times their relaxation energy were off by a median factor of 10, and by up to 10⁵. The other 14 were off by a median factor of about 6,000, and by up to 10¹⁰ or more, nearly all too low, as were all 7 at attractive centres.", "barriers": "Missed. The cross-sections' own had a value for only 11, which missed by 0.02 eV on average, or as much as their size. Of the 16 classical barriers on the curves, 8 were under 0.1 eV, and the rest were 0.12 to 2.3 eV. So a high barrier or a small cross-section here doesn't show that the real capture is slow."}, "known_error": "A random sample, of 69 levels of 25 defects, was repeated in HSE06 in a cell about twice as large, at one k-point. In gaps over 2 eV the levels moved by 0.3% of the gap on average, the relaxation energies by 1.5% of their mean and the barriers by 5% of theirs. In narrower gaps those were 1.3%, 7% and 27%, the last mostly in a few cases. Cross-sections typically moved under twofold, but at worst by over 10⁵ (in Ge). By the later, fuller set of those repeats, about one in nine distances between the minima, and one in seven Huang–Rhys factors, moved by 10% or more. Searching 26 crossings in all coordinates changed their barriers by about 20% of their mean, and lowered 5 by over 0.1 eV. In a small cell, VASP's HSE06 repeated 172 sums of the two relaxation energies to 0.3% of their mean in the wider gaps, and to 0.5% in the narrower. In one more it ended in another electronic state, and was 55% higher. A barrier that rests on an extended curve is rough. Searching 61 defects again, with three times the random moves, found a lower state at 7 of their 183 stable charges (4%).", "definitions": "Q is the mass-weighted distance along the straight line from the higher charge's minimum (x = 0) to the lower's (x = 1). A charge's relaxation energy is its energy at the other's structure above its own minimum. Its phonon energy is from the cell's curvature along Q about that minimum, and its Huang–Rhys factor counts the phonons in its relaxation. A barrier on the curves is the least classical energy at which the two states meet, with the carrier at its band's edge. Tunnelling or a crossing off the line can make a real activation energy far lower, and a repulsive centre's field adds to it. Marcus's is (released − λ)²/4λ, for the mean relaxation energy λ, where the two are within twofold. A capture is inverted if it releases more than the final charge's relaxation energy. Light's energies are vertical ones, between the level and that band's edge. They're given where they lie in the gap and both charges keep the carrier on the defect, and don't show that it glows. A width is at half height, for a Gaussian. It takes one vibration along the line for all those in the cell, and so is narrower than they would give wherever soft and stiff ones both take part. A cross-section is for direct capture by many phonons alone, into one final structure, and is the coefficient over √(3kT/m), with the density-of-states mass. It leaves out capture through excited or hydrogen-like states, other vibrations, Auger capture and light, so a real one can be far larger. The carrier is taken to be in its band, though many oxides trap holes by themselves. A host's atom between the sites, with an empty site beside it, has sometimes just swung aside by about 1 Å, with its bonds whole. A small v is a vacancy.", "notes_with_values_in_HSE06_unless_they_name_another_method": ["Some of these results are doubtful; see the notes after them."], "band_gap_eV": {"HSE06": 3.14, "DD-r²SCAN": 3.5, "HISS": 3.68, "r²SCAN": 2.61}, "level_above_valence_band_eV": {"HSE06": 0.07, "DD-r²SCAN": 0.31, "HISS": 0.11, "r²SCAN": -0.1}, "distance_between_the_minima_u½Å": {"HSE06": 0.67, "DD-r²SCAN": 0.74, "HISS": 0.78, "r²SCAN": 0.58}, "longest_move_of_an_atom_Å": {"HSE06": 0.1, "DD-r²SCAN": 0.06, "HISS": 0.12, "r²SCAN": 0.05}, "part_of_each_relaxation_energy_from_ions_beyond_the_cell_eV": 0.09, "states": [{"charge": 1, "net_spin_μB": 0, "structure_in_HSE06": "One V lies on a 4-fold site of Si, with 4 C at 1.79 to 1.98 Å. A 4-fold site of Si is empty, 3.02 Å from the V.", "relaxation_energy_eV": {"HSE06": 0.24, "DD-r²SCAN": 0.34, "HISS": 0.33, "r²SCAN": 0.19}, "phonon_energy_meV": {"HSE06": 56, "DD-r²SCAN": 62, "HISS": 59, "r²SCAN": 56}, "Huang_Rhys_factor": {"HSE06": 3.5, "DD-r²SCAN": 4.8, "HISS": 4.8, "r²SCAN": 2.5}}, {"charge": 0, "net_spin_μB": 1, "structure_in_HSE06": "One V lies on a 4-fold site of Si, with 4 C at 1.78 to 2.00 Å. A 4-fold site of Si is empty, 3.00 Å from the V.", "relaxation_energy_eV": {"HSE06": 0.28, "DD-r²SCAN": 0.36, "HISS": 0.38, "r²SCAN": 0.25}, "phonon_energy_meV": {"HSE06": 60, "DD-r²SCAN": 66, "HISS": 63, "r²SCAN": 65}, "Huang_Rhys_factor": {"HSE06": 4.0, "DD-r²SCAN": 4.8, "HISS": 5.4, "r²SCAN": 3.2}}], "electron_capture": {"reaction": "V_Si–v_Si(+1) + e⁻ → V_Si–v_Si(0)", "centre": "attractive", "energy_released_eV": {"HSE06": 3.07, "DD-r²SCAN": 3.19, "HISS": 3.57, "r²SCAN": 2.7}, "barrier_on_the_curves_eV": {"HSE06": "over 2.5", "DD-r²SCAN": "over 2.5", "HISS": "over 2.5", "r²SCAN": "over 2.5"}, "Marcus's_barrier_eV": {"HSE06": "over 2.5", "DD-r²SCAN": "over 2.5", "HISS": "over 2.5", "r²SCAN": "over 2.5"}, "emitted_light_eV": {"HSE06": 2.79, "DD-r²SCAN": 2.83, "HISS": 3.19, "r²SCAN": 2.45}, "its_width_at_0_K_eV": {"HSE06": 0.36, "DD-r²SCAN": 0.39, "HISS": 0.41, "r²SCAN": 0.35}, "doubts_on_the_cross_section": "In HSE06 the capture releases over three times its relaxation energy, where one vibration gives far too little, and other routes usually take over. An attractive centre often captures much faster through its hydrogen-like states.", "direct_multiphonon_cross_section_at_300_K_cm²": {"HSE06": "under 1e-24", "DD-r²SCAN": "under 1e-24", "HISS": "under 1e-24", "r²SCAN": "under 1e-24"}, "in_HSE06": {"coupling_eV_per_u½Å": 0.012, "coupling_taken_at": "V_Si–v_Si(0)", "Sommerfeld_factor_at_300_K": 9.5}}, "hole_capture": {"reaction": "V_Si–v_Si(0) + h⁺ → V_Si–v_Si(+1)", "centre": "neutral", "energy_released_eV": {"HSE06": 0.07, "DD-r²SCAN": 0.31, "HISS": 0.11, "r²SCAN": -0.1}, "barrier_on_the_curves_eV": {"HSE06": 0.04, "DD-r²SCAN": 0.0, "HISS": 0.04}, "Marcus's_barrier_eV": {"HSE06": 0.04, "DD-r²SCAN": 0.0, "HISS": 0.04, "r²SCAN": 0.11}, "absorbed_light_that_frees_the_carrier_eV": {"HSE06": 0.35, "DD-r²SCAN": 0.67, "HISS": 0.49, "r²SCAN": 0.15}, "direct_multiphonon_cross_section_at_300_K_cm²": {"HSE06": 1.4e-15, "DD-r²SCAN": 5.9e-15, "HISS": 1.5e-15, "r²SCAN": 1.7e-17}, "its_range_among_the_hybrids_in_decades": 0.6, "in_HSE06": {"coupling_eV_per_u½Å": 0.049, "coupling_taken_at": "V_Si–v_Si(+1)", "Sommerfeld_factor_at_300_K": 1.0, "coefficient_at_300_K_cm³_per_s": 1.3e-08, "cross_section_cm²": {"150 K": 2.1e-15, "450 K": 1.1e-15}, "its_activation_energy_near_300_K_eV": -0.02}}, "agreement_between_methods": {"the_level_lies": {"in the gap's lower half": "HSE06, DD-r²SCAN and HISS", "outside the gap": "r²SCAN"}, "the_lower_barrier_on_the_curves_is": {"the hole's": "HSE06, DD-r²SCAN, HISS and r²SCAN"}, "the_electron's_capture_is": {"inverted": "HSE06, DD-r²SCAN, HISS and r²SCAN"}, "the_hole's_capture_is": {"not inverted": "HSE06, DD-r²SCAN, HISS and r²SCAN"}, "range_of_λ_among_the_hybrids_as_percent_of_its_mean": 28}, "atoms_in_HSE06": {"orbital_that_takes_the_carrier": "By Löwdin's projections at x = 0.5 and one k-point, which can make like atoms differ, it has 56% on C7 (mostly p), 6% on C1 (mostly p) and 5% on C9 (mostly p), and 7% on the half of the atoms that is furthest from the defect.", "bonds_and_near_distances_that_change_most_Å_from_+1_to_0": ["C7–C6 3.504 → 3.410", "C5–C7 3.502 → 3.433", "C7–C1 3.454 → 3.397", "Si3–C7 1.888 → 1.856", "Si2–C7 1.871 → 1.845", "C9–Si5 1.915 → 1.891", "Si1–C7 1.870 → 1.849", "Si4–C8 1.898 → 1.879", "Si1–C2 1.866 → 1.885"], "shortest_distances_between_a_vacancy's_neighbours_Å": ["C–C 3.40 → 3.41 (3.08 in the perfect crystal)", "C–C 3.40 → 3.42 (3.09 in the perfect crystal)", "C–C 3.41 → 3.42 (3.09 in the perfect crystal)", "C–C 3.45 → 3.40 (3.09 in the perfect crystal)", "C–C 3.50 → 3.41 (3.08 in the perfect crystal)", "C–C 3.50 → 3.43 (3.08 in the perfect crystal)"], "columns": "atom | place at x = 0, in Å from the defect's middle | move to x = 1, in Å | moments at x = 0 and 1, in μB | Bader charges likewise", "nearest_atoms": ["V1 | 0.00 -0.89 1.22 | 0.00 0.02 -0.01 | 0.00 0.00 | 1.71 1.70", "C1 | 0.00 0.86 0.85 | 0.00 0.01 0.02 | 0.00 0.04 | -1.94 -1.99", "C2 | 1.62 -1.80 0.67 | 0.00 0.01 -0.01 | 0.00 0.01 | -2.53 -2.54", "C3 | -1.62 -1.80 0.67 | 0.00 0.01 -0.01 | 0.00 0.00 | -2.53 -2.54", "C4 | 0.00 -0.89 3.20 | 0.00 0.00 0.00 | 0.00 0.00 | -2.51 -2.53", "C5 | 1.70 1.87 -1.92 | 0.01 0.01 0.00 | 0.55 0.57 | -2.23 -2.25", "C6 | -1.70 1.87 -1.92 | 0.00 0.00 0.00 | -0.54 -0.55 | -2.23 -2.24", "C7 | 0.00 -1.19 -1.93 | -0.01 0.10 0.03 | -0.01 0.57 | -1.96 -2.26", "Si1 | 1.61 -1.79 -1.20 | -0.04 0.01 -0.02 | 0.00 0.05 | 2.87 2.87", "Si2 | -1.61 -1.80 -1.20 | 0.04 0.01 -0.02 | 0.00 0.05 | 2.87 2.87", "Si3 | 0.00 -0.86 -3.79 | 0.00 -0.02 0.04 | 0.00 0.05 | 2.86 2.88", "C8 | -1.54 -3.57 -1.85 | -0.01 0.00 0.01 | 0.00 0.03 | -2.79 -2.84", "C9 | 0.00 -2.67 -4.35 | 0.00 0.00 -0.02 | 0.00 0.03 | -2.77 -2.84", "Si4 | -3.09 -4.45 -1.21 | 0.01 0.00 -0.01 | 0.00 0.01 | 2.85 2.86", "Si5 | 0.00 -2.66 -6.27 | 0.00 -0.01 0.01 | 0.00 0.01 | 2.85 2.85"]}, "curves_in_HSE06": {"columns": "x | Q in u½Å | the cell's energy in eV above its own minimum, of V_Si–v_Si(+1) | of V_Si–v_Si(0). Brackets mark a point that the curve leaves out, as one charge's electrons are changing their state there or before it, and a dash one that wasn't obtained.", "points": ["-3.72 | -2.48 | 2.600 | 4.296", "-2.77 | -1.85 | 1.407 | 2.768", "-1.85 | -1.24 | 0.613 | 1.597", "-0.93 | -0.62 | 0.149 | 0.733", "0.00 | 0.00 | 0.000 | 0.196", "0.25 | 0.17 | 0.010 | 0.110", "0.50 | 0.33 | 0.040 | 0.049", "0.75 | 0.50 | 0.089 | 0.012", "1.00 | 0.67 | 0.155 | 0.000", "1.85 | 1.23 | (0.370) | 0.138", "2.78 | 1.85 | (0.816) | 0.593", "3.75 | 2.50 | (1.614) | 1.387", "4.81 | 3.21 | (2.800) | 2.577"]}, "host_crystal": {"primitive_cell_Å": ["3.0779 0.0000 0.0000", "-1.5390 2.6655 0.0000", "0.0000 0.0000 10.0772"], "supercell_matrix": [[0, 4, 0], [2, -1, -1], [-5, -2, 0]], "nearest_image_Å": 12.3, "means_over_directions_in_r²SCAN": {"optical_permittivity": 6.64, "static_permittivity": 10.0, "mean_longitudinal_optical_phonon_meV": 121}, "masses_of_one_band_and_valley_in_HSE06": {"electron": {"density_of_states": 0.35, "harmonic_mean": 0.34}, "hole": {"density_of_states": 1.6, "harmonic_mean": 0.68}}}, "notes_on_the_results": {"notes_with_values_in_HSE06_unless_they_name_another_method": ["This V_Si–v_Si(+1) lies 0.05 eV above the lowest that was found at that charge. The level between the two charges' lowest states is at 0.12 eV from the valence band's edge.", "The search for starts, in HSE06 or r²SCAN, met a state well under its own lowest V_Si–v_Si(+1), at this charge or another, in which the host had rearranged further or another defect had formed. That state wasn't taken as a start.", "In the search for starts V_Si–v_Si(+1) had another spin within 0.1 eV, so its spin is undecided.", "In r²SCAN the search's lowest V_Si–v_Si(+1) had a net spin of 2 μB, but that method's values here are at HSE06's spin.", "V_Si–v_Si(+1) has opposed moments, and may be a broken-symmetry stand-in for its true spin state.", "At the other charge's structure V_Si–v_Si(+1) has a lower electronic state than the one whose values are given: by 0.21 eV in HISS (net spin 0 μB).", "The search for starts, in HSE06 or r²SCAN, met a state well under its own lowest V_Si–v_Si(0), at this charge or another, in which the host had rearranged further or another defect had formed. That state wasn't taken as a start.", "In the search for starts V_Si–v_Si(0) had another spin within 0.1 eV, so its spin is undecided.", "V_Si–v_Si(0) has opposed moments, and may be a broken-symmetry stand-in for its true spin state.", "In r²SCAN the level lies outside the gap, so one of the two charges would give up its carrier to a band."]}, "run_times": ["HSE06 relaxation and search for lower electronic states in our DFT code, 3 runs (159 atoms): 25 to 28 s each on one H100.", "HSE06 in our DFT code: both charges' relaxations, the points of both curves, and the searches for lower electronic states (159 atoms): 269 s on one H100.", "HSE06 relaxation of the perfect supercell, and band edges in the primitive cell, in our DFT code (160 atoms): 12 s on one H200.", "HSE06 electron–phonon couplings with the band edges in our DFT code (159 atoms): 144 s on one H100.", "DD-r²SCAN in our DFT code: both charges' relaxations, the points of both curves, and the searches for lower electronic states (159 atoms): 301 s on one H100.", "DD-r²SCAN relaxation of the perfect supercell, and band edges in the primitive cell, in our DFT code (160 atoms): 15 s on one H100.", "HISS in our DFT code: both charges' relaxations, the points of both curves, and the searches for lower electronic states (159 atoms): 317 s on one H100.", "HISS relaxation of the perfect supercell, and band edges in the primitive cell, in our DFT code (160 atoms): 33 s on one H200.", "r²SCAN in our DFT code: both charges' relaxations, the points of both curves, and the searches for lower electronic states (159 atoms): 636 s on 32 vCPUs (AMD EPYC).", "r²SCAN relaxation of the perfect supercell, and band edges in the primitive cell, in our DFT code (160 atoms): 17 s on 32 vCPUs (AMD EPYC)."]}